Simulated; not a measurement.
{"formula": "YCo3Sn2", "space_group": "P6/mmm", "property": "altermagnetism and spin splitting", "method": {"name": "r²SCAN", "program": "dft", "known_error": "Its classing of a given order agreed with a second analysis for all 137 antiferromagnets in our tests, so it is as sure as the calculated order and structure."}, "notes": ["The values leave out spin–orbit coupling.", "The remaining notes are on the crystal's structure and ground state.", "r²SCAN puts the magnetic metals Cr, Fe and Co too low in energy beside many of their compounds, so one that has been made can seem unstable, most of all where that element is among its competing phases.", "r²SCAN can give a metal moments that are too large, or that the real one lacks, and can choose the wrong order."], "values": {"is_altermagnet": false, "largest_spin_moment_within_a_sphere_μB": 1.42}, "structure": {"cell": {"a": 5.498, "c": 4.019}, "sites": [["Y", "1a", 0, 0, 0], ["Co", "3g", 0.5, 0, 0.5], ["Sn", "2c", "1/3", "2/3", 0]], "relaxed_in": "r²SCAN", "starting_structure": "a guess, made by putting other elements into a known structure and scaling its cell"}, "ground_state": {"method": "r²SCAN", "program": "dft", "energy_above_hull_meV_per_atom": 280, "magnetic_order": "antiferromagnetic"}, "notes_on_the_results": {"notes": ["In the calculated order, spins are parallel out to 2.75 Å, and opposed in all of the Co–Co pairs at 4.02 Å and in none at 4.76 Å. The real crystal's pattern can be another.", "It isn't an altermagnet, since a translation takes one spin's atoms to the other's, which makes the two spins' bands the same at every k-point. None of the orders that were searched is one."]}}